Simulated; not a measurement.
{"formula": "Mg2Pb", "space_group": "Fm-3m", "property": "an error bar on a formation energy", "method": {"name": "BEEF-vdW's ensemble, starting from the crystal as relaxed in r²SCAN", "program": "VASP 6.6.1", "settings": {"compare": "elements"}, "run_in": "BEEF-vdW", "as_run": ["Energies in BEEF-vdW, by VASP. Each spread is one standard deviation over its ensemble of functionals, with the structures and densities held.", "The crystal was relaxed again in BEEF-vdW, and its volume grew by 7.4%."], "by_quantity": ["formation energy: BEEF-vdW, with its ensemble's spread"], "in_general": "The crystal, its elements and competing phases are relaxed in BEEF-vdW, a trained functional with an ensemble of variants (Wellendorff et al., 2012). Of our 124 nonmagnetic compounds, 65% had a measured enthalpy within one spread. BEEF-vdW's formation enthalpies were 0.18 eV per atom too shallow for insulators, 0.12 for carbides, nitrides and borides, and about right for intermetallics. The spread misses errors that all variants share, as in NiO. VASP gives the energies, their parts, forces and stresses, and ASE makes the ensemble's members from the parts. Our own scripts step the structures to their minima, take differences between phases, and work out the members' spread and shares."}, "notes": ["Energies in BEEF-vdW, by VASP. Each spread is one standard deviation over its ensemble of functionals, with the structures and densities held.", "It wasn't set against any competing phase."], "structure": {"cell": {"a": 6.828}, "sites": [["Mg", "8c", 0.25, 0.25, 0.25], ["Pb", "4a", 0, 0, 0]], "relaxed_in": "r²SCAN", "starting_structure": "a measured one from the Crystallography Open Database"}, "values": {"formation_energy_in_BEEF-vdW_in_eV_per_atom": 0.003, "spread_of_the_formation_energy_over_BEEF-vdW's_ensemble_in_eV_per_atom": 0.186}, "notes_on_the_results": {"notes": ["The crystal was relaxed again in BEEF-vdW, and its volume grew by 7.4%.", "Formation energy: 0.003 eV per atom, with a spread of 0.186, from hcp Mg (space group P6_3/mmc) and fcc Pb (space group Fm-3m)."], "on_the_method": {"uncertainty_of_the_calculation": {"formation energy": "0.19 eV per atom"}}}, "run_times": {"this_calculation": ["VASP, BEEF-vdW single point (3 atoms, 4×4×4 k-mesh, light settings): 14 s on 16 vCPUs (AMD EPYC).", "The learned potential PET-OMat, finite-difference Hessian to precondition DFT's relaxation, 2 runs (3 atoms): 8 s each on 4 vCPUs (AMD EPYC).", "VASP, BEEF-vdW relaxation, 2 runs (3 atoms): 51 s (6×6×6 k-mesh, 4 steps) and 92 s (11×11×11 k-mesh, 3 steps) on 16 vCPUs.", "VASP, BEEF-vdW single point with its error ensemble, 3 runs: from 15 s (1 atom, 15×15×15 k-mesh) to 35 s (3 atoms, 11×11×11 k-mesh) on 16 vCPUs (AMD EPYC), summing to 76 s.", "Together these used 63 vCPU-minutes."]}}